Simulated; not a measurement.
{"formula": "CsRbKH3", "space_group": "P2_1/m", "property": "refractive index and optical absorption", "method": {"name": "r²SCAN+rVV10 by independent particles, moved to HSE06's gap, without excitons, local fields, phonons or spin–orbit coupling", "program": "dft", "known_error": "In our tests on 54 crystals with direct gaps over 1.2 eV, it missed the refractive index measured below the gap by 3% on average, while Abbe numbers were about a quarter too high, and absorption near the edge was often only half the measured."}, "notes": ["The onsets share the error of HSE06's gap. In our tests on 150 semiconductors to which it gave 1 to 4 eV, HSE06 missed the measured gap by 0.3 eV on average, and was up to about 1 eV too narrow in ionic ones.", "Coordinates of k are in the reciprocal axes of the conventional cell.", "The remaining notes are on the crystal's structure and ground state.", "The gap in r²SCAN+rVV10 is typically 20 to 30% too narrow, by our tests."], "structure": {"cell": {"a": 7.214, "b": 4.17, "c": 10.833, "beta": 101.89}, "sites": [["Cs", "2e", 0.1527, 0.25, 0.1902], ["Rb", "2e", 0.7373, 0.25, 0.4559], ["K", "2e", 0.3655, 0.25, 0.8572], ["H", "2e", 0.0601, 0.25, 0.6656], ["H", "2e", 0.5442, 0.25, 0.664], ["H", "2e", 0.7286, 0.25, 0.0133]], "relaxed_in": "r²SCAN+rVV10", "starting_structure": "a calculated one from the Alexandria database"}, "values": {"refractive_index_at_long_wavelengths": 1.65, "electronic_permittivity": 2.71, "refractive_index_at_589_nm": 1.7, "refractive_index_at_589_nm_by_polarisation": {"at 47° from c": 1.69, "at 36° from a": 1.69, "along b": 1.71}, "birefringence_at_long_wavelengths": 0.015, "birefringence_at_589_nm": 0.018, "abbe_number": 17, "onset_of_direct_absorption_at_1_per_μm_eV": 3.85, "onset_above_band_gap_eV": 0.04, "onset_of_direct_absorption_at_10_per_μm_eV": 4.51, "direct_absorption_at_589_nm_per_μm": 0, "efficiency_of_an_ideal_solar_cell_0.5_μm_thick_by_direct_absorption_percent": 0.2}, "ground_state": {"method": "r²SCAN+rVV10", "program": "dft", "energy_above_hull_meV_per_atom": 21, "magnetic_order": "none"}, "notes_on_the_results": {"notes": ["Every transition is moved up by 0.67 eV, which makes the least direct gap 3.81 eV, as in HSE06. That is also its band gap.", "The transition across r²SCAN+rVV10's least direct gap, at the zone-boundary point k = (0, 0, 0.5), is allowed: its Kane energy 2|p|²/m is 1.43 eV, as a mean over polarisations.", "Some polarisation reaches 1 per μm at 3.81 eV, and at 4.48 eV all of them do, a spread of 0.67 eV. The first polarisation lies along a and the last along b, 90° apart.", "Up to 11 eV, the mean ε₂, smoothed by 0.1 eV, has peaks of 2.8 at 4.8 eV, 2.7 at 5.4 eV and 2.6 at 6.9 eV."]}, "run_times": {"this_property": ["HSE06 single point with band energies (12 atoms, 18 k-points, bands at 8 k-points): 17 s on 16 vCPUs (Intel Xeon).", "r²SCAN+rVV10 single point with independent-particle optics (12 atoms, 48 k-points, 24-point k-mesh for the optics, 88 bands, k·p interpolation between the k-points): 23 s on 4 vCPUs (AMD EPYC).", "r²SCAN+rVV10 single point with independent-particle optics (12 atoms, 48 k-points, 1 k-point for the optics, 26 empty bands): 29 s on 4 vCPUs (Intel Xeon).", "Together these used 8.0 vCPU-minutes."]}}